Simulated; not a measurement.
{"formula": "La3CuAl", "space_group": "C2/m", "property": "Bader charges", "method": {"name": "r²SCAN, with Bader's analysis of the density", "program": "our DFT code", "known_error": "In our tests on over 100 crystals, our DFT code's and VASP's mean charges of an element differed by 0.01 e in the median, and by about 0.3 e at most, in perchlorates, where our DFT code's match a calculation with all the electrons."}, "notes": ["Sites are numbered by element in the order of the structure's list, and are given only where an element's atoms differ by 0.05 e or more.", "A Bader charge is not an oxidation state: in a salt it's usually smaller, and in an alloy it also counts how the atoms share the space.", "Our own script averages the atoms' charges, and gives any maximum of the density on a bond between two like atoms of a non-metal or metalloid to those atoms.", "Electrons between the atoms, as in an electride, count as an atom's unless the density has a maximum there."], "values": {"mean_charges_e": {"La": 0.88, "Cu": -1.31, "Al": -1.34}, "charges_of_unlike_sites_e": {"La1": 0.87, "La2": 0.81, "La3": 0.97}, "mean_basin_volumes_Å3": {"La": 27.9, "Cu": 26.2, "Al": 30.9}}, "structure": {"cell": {"a": 11.842, "b": 5.013, "c": 9.7, "beta": 102}, "sites": [["La", "4i", 0.0409, 0, 0.3274], ["La", "4i", 0.2688, 0, 0.6927], ["La", "4i", 0.3736, 0, 0.0794], ["Cu", "4i", 0.1038, 0, 0.058], ["Al", "4i", 0.3934, 0, 0.4208]], "relaxed_in": "r²SCAN", "starting_structure": "a calculated one from the Alexandria database"}, "ground_state": {"method": "r²SCAN", "program": "our DFT code", "energy_above_hull_meV_per_atom": 34, "magnetic_order": "none"}, "run_times": {"this_property": ["Our DFT code, r²SCAN single point with Bader charges (10 atoms, 300 k-points): 20 s on 16 vCPUs (AMD EPYC)."]}}